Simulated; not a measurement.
{"material": "P-6m2 MoP(10-11) on R32 Ni₃Se₂(10-11)", "family": "joints between two conductors", "design": {"substrate": "Ni3Se2", "film": "MoP", "fit": 1}, "method": "One abrupt interface between two stoichiometric slabs in vacuum, at 0 K, with the film strained to the substrate. Indices are on the axes of each space group's standard setting. Each crystal was relaxed beforehand in r²SCAN+rVV10 in VASP. The learned potential PET-MAD ranked its faces and endings, and with D3 chose the arrangement, and but for magnetic metals and some other magnets set the film's thinning and inner displacements and each slab's far face, which DFT holds as they are. r²SCAN+rVV10 in our DFT code (PAW, 480 eV, dipole correction) relaxed up to 6 Å on each side of the interface, and the same atoms of each slab alone, for up to three pairs of endings. The values are those of the pair with the highest work of separation less the cost of its two cuts, which is the potential's less what the bare slabs gain in DFT.", "check_against_measurements": {"summary": "The works were compared with published values for 30 pairs. The 6 pairs of solid elements, whose values rest on estimated surface energies, were 0.27 J/m² off (root mean square), but the 24 of a metal on a carbide, nitride or boride, mostly measured as liquid drops and then raised by 28% (the median by which the solid metals' calculated surface energies exceed their liquids' measured surface tensions), were 1.3 J/m² too high on average, and their differences hardly beat predicting none (1.15 against 1.26 J/m²). The work functions of 41 faces, nearly all of elements, were 0.31 eV off, and 0.11 eV too low on average. Works between other compounds, and the distance, are unchecked. About a fifth of the library was added after this comparison: most of its magnets, ordered alloys and semimetals, every crystal of over 24 atoms, and those with Pr, Nd or a noble gas.", "properties": {"work of separation": {"bar": "missed, with an error in a change of 1.18 J/m², against a bar of 0.45 and 1.44 for predicting no change", "least_change_taken_as_resolved": "1.45 J/m²"}, "contact potential": {"bar": "missed, with an error in a change of 0.41 eV, against a bar of 0.30 and 0.82 for predicting no change", "least_change_taken_as_resolved": "0.45 eV"}}}, "warnings": ["Nothing tests how far the two crystals would react in time, or whether this interface could be grown. Other faces, endings or oxygen contents can give very different values."], "substrate": {"formula": "Ni3Se2", "space_group": "R32", "lattice_lengths_A": [5.96, 5.96, 7.173], "face": "(10-11)", "cells_in_the_ending": 1, "outer_planes_before_relaxing": "NiSe, Ni at 1.1 Å, NiSe at 2.1 Å", "on_the_relaxed_bare_face": "each element's outermost atom lies at a depth of 0.0 Å for Se and 0.3 Å for Ni", "bare_work_function_eV": 4.63}, "film": {"formula": "MoP", "space_group": "P-6m2", "lattice_lengths_A": [3.229, 3.229, 3.18], "face": "(10-11)", "cells_in_the_ending": 1, "outer_planes_before_relaxing": "Mo, P at 0.4 Å, Mo at 2.1 Å, P at 2.5 Å", "on_the_relaxed_bare_face": "each element's outermost atom lies at a depth of 0.0 Å for Mo and 0.1 Å for P", "note": "The lattice lengths are the unstrained crystal's, and the bare levels the strained film's.", "bare_work_function_eV": 4.22}, "fit": "5 cells of MoP(10-11) on 4 of Ni₃Se₂(10-11), with [10-1-2] along [1-10-1], in 70.2 Å² and 120 atoms; the film is strained by +3.9% and −1.1% in the plane and −0.5% along its normal", "values": {"work_of_separation_J_per_m2": 2.51, "shortest_distance_across_A": 2.18, "contact_potential_eV": -0.42}, "standard_errors": {}, "definitions": {"work_of_separation_J_per_m2": "The energy to part the interface into two relaxed slabs, with the film still strained.", "shortest_distance_across_A": "The shortest distance between an atom of the substrate and one of the film.", "contact_potential_eV": "The film's work function less the substrate's, on the bare faces that join."}, "search": ["the learned potential PET-MAD, with D3's dispersion, relaxed 32 placings, and has a work of separation of 2.67 J/m² for this one", "Ni₃Se₂ ends, before relaxing and in one cell of its face, in NiSe, Ni at 1.1 Å, NiSe at 2.1 Å", "MoP ends, before relaxing and in one cell of its face, in Mo, P at 0.4 Å, Mo at 2.1 Å, P at 2.5 Å"], "other_endings": [], "bonding": "shortest distance across 2.18 Å (P–Ni, the film's atom first); contacts within 1.17 times their covalent radii and 0.7 Å of both atoms' shortest: P–Ni 7.1 per nm² at 2.18–2.41 Å, Mo–Se 8.5 per nm² at 2.43–3.07 Å, Mo–Ni 8.5 per nm² at 2.64–2.95 Å", "structure": {"cell_A": [[-8.38, 0.0, 0.0], [-4.093, -8.379, 0.0], [0.0, 0.0, 38.4]], "symbols": "Se Ni Ni Ni Se Se Ni Ni Ni Se Se Ni Ni Ni Se Se Ni Ni Ni Se Se Ni Ni Ni Se Se Ni Ni Ni Se Se Ni Ni Ni Se Se Ni Ni Ni Se Se Ni Ni Ni Se Se Ni Ni Ni Se Se Ni Ni Ni Se Se Ni Ni Ni Se P Mo P Mo P Mo P Mo P Mo P Mo P Mo P Mo P Mo P Mo P Mo P Mo P Mo P Mo P Mo P Mo P Mo P Mo P Mo P Mo P Mo P Mo P Mo P Mo P Mo P Mo P Mo P Mo P Mo P Mo", "substrate_atoms": 60, "positions_from_the_learned_potential_A": [[-7.38, -3.33, 7.5], [-4.13, -1.25, 7.81], [-5.28, -3.3, 8.65], [-7.4, -0.03, 9.74], [-5.35, -1.19, 9.77], [-7.32, -3.15, 11.79], [-4.23, -1.09, 11.82], [-5.24, -3.2, 12.86], [-7.39, -0.05, 13.9], [-5.3, -1.12, 13.92], [-7.35, -3.16, 15.96], [-4.15, -1.06, 15.95], [-5.28, -3.22, 16.97], [-7.41, -4.37, 18.26], [-5.41, -1.12, 17.84], [-3.19, -3.33, 7.5], [-8.32, -1.25, 7.81], [-9.47, -3.3, 8.65], [-3.21, -0.03, 9.74], [-1.16, -1.19, 9.77], [-3.13, -3.15, 11.79], [-8.42, -1.09, 11.82], [-9.43, -3.2, 12.86], [-3.18, -0.03, 13.9], [-1.11, -1.12, 13.95], [-3.09, -3.14, 15.94], [-8.41, -1.09, 16.08], [-9.39, -3.18, 17.13], [-3.23, -4.0, 18.22], [-1.37, -1.2, 18.17], [-7.33, -7.52, 7.5], [-4.09, -5.44, 7.81], [-5.23, -7.49, 8.65], [-7.36, -4.22, 9.74], [-5.3, -5.38, 9.77], [-7.27, -7.34, 11.79], [-4.19, -5.28, 11.82], [-5.19, -7.39, 12.86], [-7.34, -4.24, 13.89], [-5.26, -5.32, 13.93], [-7.2, -7.34, 16.03], [-4.12, -5.28, 15.97], [-5.01, -7.48, 17.32], [-7.42, -8.34, 18.28], [-5.33, -5.36, 17.92], [-11.52, -7.52, 7.5], [-8.28, -5.44, 7.81], [-9.42, -7.49, 8.65], [-3.17, -4.22, 9.74], [-9.49, -5.38, 9.77], [-11.46, -7.34, 11.79], [-8.38, -5.28, 11.82], [-9.38, -7.39, 12.86], [-3.14, -4.24, 13.88], [-9.44, -5.32, 13.94], [-11.46, -7.36, 15.98], [-8.34, -5.28, 16.01], [-9.39, -7.35, 17.05], [-11.06, -8.06, 18.84], [-9.66, -5.26, 17.99], [-3.84, -4.62, 30.9], [-9.79, -4.63, 30.39], [-2.04, -2.96, 28.78], [-3.82, -4.64, 28.41], [-4.44, -2.96, 26.7], [-2.03, -2.96, 26.33], [-2.6, -4.64, 24.59], [-4.41, -2.97, 24.28], [-9.21, -2.96, 22.5], [-2.57, -4.64, 22.14], [-3.27, -2.97, 20.28], [-5.01, -1.24, 20.24], [-8.01, -6.3, 30.9], [-5.58, -6.31, 30.39], [-6.21, -4.64, 28.78], [-7.99, -6.31, 28.41], [-8.61, -4.64, 26.7], [-6.2, -4.64, 26.33], [-6.78, -6.31, 24.61], [-8.58, -4.64, 24.25], [-4.97, -4.65, 22.58], [-6.75, -6.32, 22.17], [-7.42, -4.62, 20.42], [-9.2, -2.97, 20.09], [-12.18, -7.97, 30.9], [-9.75, -7.99, 30.39], [-10.38, -6.31, 28.78], [-12.16, -7.99, 28.41], [-4.4, -6.31, 26.7], [-10.37, -6.32, 26.33], [-10.95, -7.99, 24.6], [-4.37, -6.32, 24.26], [-9.17, -6.31, 22.53], [-10.91, -8.01, 22.17], [-3.22, -6.36, 20.34], [-4.98, -4.6, 20.2], [-3.88, -1.27, 30.9], [-1.45, -1.28, 30.39], [-6.17, -7.99, 28.78], [-3.86, -1.29, 28.41], [-8.57, -7.99, 26.7], [-6.16, -7.99, 26.33], [-2.64, -1.29, 24.6], [-8.54, -7.98, 24.27], [-4.96, -8.0, 22.55], [-2.62, -1.3, 22.16], [-7.37, -7.99, 20.43], [-9.13, -6.39, 20.14], [-8.05, -2.95, 30.9], [-5.62, -2.96, 30.39], [-6.25, -1.28, 28.78], [-8.03, -2.96, 28.41], [-8.65, -1.29, 26.7], [-6.24, -1.29, 26.33], [-6.82, -2.97, 24.61], [-8.62, -1.3, 24.25], [-5.01, -1.3, 22.62], [-6.78, -2.97, 22.18], [-7.45, -1.3, 20.4], [-4.97, -8.03, 20.16]], "relaxed_positions_A": [[-7.38, -3.33, 7.5], [-4.13, -1.25, 7.81], [-5.28, -3.3, 8.65], [-7.4, -0.03, 9.74], [-5.35, -1.19, 9.77], [-7.32, -3.15, 11.79], [-4.23, -1.09, 11.82], [-5.24, -3.2, 12.86], [-7.39, -0.04, 13.92], [-5.3, -1.11, 13.91], [-7.34, -3.12, 15.95], [-4.14, -1.03, 15.94], [-5.23, -3.19, 16.97], [-7.34, -4.29, 18.29], [-5.39, -1.1, 17.82], [-3.19, -3.33, 7.5], [-8.32, -1.25, 7.81], [-9.47, -3.3, 8.65], [-3.21, -0.03, 9.74], [-1.16, -1.19, 9.77], [-3.13, -3.15, 11.79], [-8.42, -1.09, 11.82], [-9.43, -3.2, 12.86], [-3.18, -0.01, 13.89], [-1.1, -1.11, 13.95], [-3.08, -3.12, 15.94], [-8.39, -1.05, 16.11], [-9.37, -3.15, 17.15], [-3.21, -3.97, 18.26], [-1.35, -1.16, 18.14], [-7.33, -7.52, 7.5], [-4.09, -5.44, 7.81], [-5.23, -7.49, 8.65], [-7.36, -4.22, 9.74], [-5.3, -5.38, 9.77], [-7.27, -7.34, 11.79], [-4.19, -5.28, 11.82], [-5.19, -7.39, 12.86], [-7.34, -4.22, 13.89], [-5.26, -5.31, 13.92], [-7.21, -7.31, 16.01], [-4.11, -5.26, 15.97], [-5.03, -7.44, 17.28], [-7.43, -8.31, 18.31], [-5.31, -5.33, 17.91], [-11.52, -7.52, 7.5], [-8.28, -5.44, 7.81], [-9.42, -7.49, 8.65], [-3.17, -4.22, 9.74], [-9.49, -5.38, 9.77], [-11.46, -7.34, 11.79], [-8.38, -5.28, 11.82], [-9.38, -7.39, 12.86], [-3.14, -4.23, 13.88], [-9.43, -5.31, 13.94], [-11.44, -7.34, 15.98], [-8.31, -5.23, 16.04], [-9.36, -7.3, 17.08], [-11.1, -8.07, 18.75], [-9.62, -5.21, 18.01], [-3.89, -4.61, 30.91], [-9.84, -4.63, 30.4], [-2.09, -2.95, 28.8], [-3.87, -4.63, 28.42], [-4.49, -2.96, 26.71], [-2.08, -2.96, 26.35], [-2.63, -4.63, 24.61], [-4.43, -2.97, 24.29], [-9.22, -2.96, 22.53], [-2.59, -4.64, 22.15], [-3.28, -2.95, 20.32], [-5.06, -1.23, 20.23], [-8.06, -6.29, 30.91], [-5.63, -6.3, 30.4], [-6.26, -4.63, 28.8], [-8.04, -6.31, 28.42], [-8.66, -4.63, 26.71], [-6.25, -4.63, 26.35], [-6.81, -6.3, 24.62], [-8.61, -4.63, 24.26], [-4.98, -4.64, 22.59], [-6.77, -6.31, 22.17], [-7.45, -4.62, 20.46], [-9.22, -2.98, 20.08], [-12.23, -7.97, 30.91], [-9.8, -7.98, 30.4], [-10.43, -6.3, 28.8], [-12.21, -7.98, 28.42], [-4.45, -6.31, 26.71], [-10.42, -6.31, 26.35], [-10.98, -7.98, 24.62], [-4.4, -6.32, 24.27], [-9.18, -6.3, 22.57], [-10.93, -8.0, 22.19], [-3.22, -6.34, 20.36], [-5.01, -4.57, 20.2], [-3.92, -1.26, 30.91], [-1.49, -1.28, 30.4], [-6.22, -7.98, 28.8], [-3.91, -1.28, 28.42], [-8.62, -7.98, 26.71], [-6.21, -7.99, 26.35], [-2.68, -1.28, 24.62], [-8.57, -7.98, 24.28], [-4.97, -7.99, 22.56], [-2.64, -1.3, 22.16], [-7.38, -7.99, 20.46], [-9.16, -6.4, 20.15], [-8.09, -2.94, 30.91], [-5.67, -2.95, 30.4], [-6.3, -1.28, 28.8], [-8.08, -2.96, 28.42], [-8.69, -1.28, 26.71], [-6.29, -1.28, 26.35], [-6.85, -2.96, 24.62], [-8.65, -1.29, 24.26], [-5.02, -1.29, 22.63], [-6.8, -2.97, 22.19], [-7.47, -1.28, 20.44], [-4.95, -8.0, 20.15]], "largest_force_eV_per_A": 0.028}, "run_times": ["structure search with the learned potential PET-MAD and D3 (120 atoms): 162 s on 16 vCPUs (AMD EPYC).", "r²SCAN+rVV10 relaxation of a slab in our DFT code, 3 runs (60 to 120 atoms): 103 to 695 s each on 16 vCPUs (Intel Xeon).", "r²SCAN+rVV10 single point of a slab in our DFT code, 3 runs (60 to 120 atoms): 65 to 470 s each on 16 vCPUs (Intel Xeon)."]}